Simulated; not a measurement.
{"formula": "AgAuBi6", "space_group": "R-3", "property": "relaxed structure and formation energy", "method": {"name": "r²SCAN+rVV10", "program": "our DFT code"}, "notes": ["The values with spin–orbit coupling rest on a further run, with no atom moved. All the others leave it out. In our tests on six compounds, our DFT code and VASP differed by 0.01 eV per atom on average in the coupling's effect on the formation energy.", "The hull is built from a list of measured and predicted phases of these elements, in the same method. Most of those were relaxed by a learned potential and then loosely by DFT, which in a few left the potential's cell as it was.", "In our tests the cohesive energies of 22 transition metals missed by 0.4 eV per atom on average, and a compound carries its elements' errors in proportion.", "Without spin–orbit coupling, which lowers free atoms of Tl, Pb, Bi and Po, the cohesive energy is too high.", "The states at the Fermi level are averaged over about 0.1 eV.", "The formation energy is relative to fcc Ag, fcc Au and rhombohedral Bi.", "Our list of phases has no other structure of this formula, so none was compared."], "structure": {"cell": {"a": 7.176, "c": 15.365}, "sites": [["Ag", "3a", 0, 0, 0], ["Au", "3b", 0, 0, 0.5], ["Bi", "18f", 0.0042, 0.2808, 0.2506]], "relaxed_in": "r²SCAN+rVV10", "before_relaxation": {"source": "a calculated one from the Alexandria database", "space_group": "R-3", "cell": {"a": 7.312, "c": 15.355}, "sites": [["Ag", "3a", 0, 0, 0], ["Au", "3b", 0, 0, 0.5], ["Bi", "18f", 0.0025, 0.2787, 0.2497]]}}, "values": {"formation_energy_eV_per_atom": 0.107, "energy_above_hull_meV_per_atom": 126, "cohesive_energy_eV_per_atom": 2.68, "band_gap_eV": 0.0, "states_at_fermi_level_per_eV_per_atom": 0.51, "unenhanced_sommerfeld_coefficient_mJ_per_K2_per_mol_of_atoms": 1.21, "density_g_per_cm3": 11.33, "volume_Å3_per_atom": 28.55, "magnetic_order": "none", "formation_energy_with_spin_orbit_eV_per_atom": 0.117, "band_gap_with_spin_orbit_eV": 0.0, "states_at_fermi_level_with_spin_orbit_per_eV_per_atom": 0.42, "dimensions_of_bonding": 3, "is_polar": false, "nearest_neighbours_Å": {"Au–Bi": 2.89, "Ag–Bi": 2.92}, "neighbours": {"Ag": "6 Bi at 2.92 Å [octahedron, angles 78 to 102°]", "Au": "6 Bi at 2.89 Å [octahedron, angles 78 to 102°]", "Bi": "1 Au at 2.89 Å, 1 Ag at 2.92 Å (Au–Bi–Ag 114°) and 4 Bi (1 at 3.27, 1 at 3.37 and 2 at 3.46 Å)"}, "lowest_mixture_of_other_formulas": [{"formula": "Bi", "share_of_atoms": 0.75}, {"formula": "AgAu", "space_group": "P4/mmm", "share_of_atoms": 0.25, "formation_energy_eV_per_atom": -0.078, "structure_is_by_analogy": true}], "energy_above_that_mixture_meV_per_atom": 126}, "notes_on_the_results": {"notes": ["DFT reaches this structure both by itself and after a learned potential has taken the relaxation's first steps. No distortion of lower symmetry was looked for, except any that an order of spins or orbitals brings, so the crystal may be unstable against one.", "No moments survive from a start with parallel spins."], "on_the_method": {"known_error": "On compounds with a large volume per atom in our tests, it missed measured formation enthalpies by 0.06 eV per atom and volumes by 1.7% on average. Its competing phases and elements may have used any of our builds. Put on one zero, their energies agreed within 0.13 meV per atom in nine of ten, but about one magnetic run in fifty ended in another state."}}, "run_times": {"relaxation_and_ground_state": ["The learned potential PET-MAD, first guess at the structure, which DFT may not use (8 atoms): 14 s on 4 vCPUs (AMD EPYC).", "Our DFT code, r²SCAN+rVV10 single point, 3 runs (8 atoms): from 9 s to 11 s (both of those: 50 k-points, spin-polarised) on 4 vCPUs (AMD EPYC), summing to 29 s.", "Our DFT code, r²SCAN+rVV10 single point, 2 runs (8 atoms): 6 s (448 k-points) and 6 s (162 k-points, spin-polarised, light settings) on 16 vCPUs (AMD EPYC).", "Our DFT code, r²SCAN+rVV10 relaxation, 3 runs (8 atoms): from 9 s (162 k-points, 2 steps) to 24 s (448 k-points, 5 steps) on 16 vCPUs (AMD EPYC), summing to 51 s.", "Our DFT code, r²SCAN+rVV10 relaxation (8 atoms, 4×4×4 k-mesh, 4 steps): 11 s on 4 vCPUs (AMD EPYC).", "Our DFT code, r²SCAN+rVV10 single point with band energies (8 atoms, 6×6×6 k-mesh, bands at 172 k-points): 7 s on 16 vCPUs (AMD EPYC).", "Our DFT code, r²SCAN+rVV10 single point with density of states (8 atoms, 80 k-points, 640-point k-mesh for the density of states): 9 s on 16 vCPUs (AMD EPYC).", "Our DFT code, r²SCAN+rVV10+SOC single point with density of states (8 atoms, 80 k-points, 640-point k-mesh for the density of states): 17 s on 16 vCPUs (AMD EPYC).", "Together these used 29 vCPU-minutes."]}}